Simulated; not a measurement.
{"formula": "SiC", "crystal": "3C-SiC", "space_group": "F-43m", "property": "how much a point defect lowers the lattice thermal conductivity", "of": {"defect": "In on C's site", "site": "4c (0.25, 0.25, 0.25)", "charge": 0, "unpaired_electrons": 1, "masses_amu": {"In": 114.8, "C": 12.0}, "1e20_per_cm3_as_percent_of_the_atoms": 0.1}, "method": {"programs": "VASP 6.6.1, with our own scripts for the relaxations and force constants", "steps": ["The defect's spin and starting structure were taken from a separate search of ours in VASP, among several structures. By that search's energies in r²SCAN, set against HSE06's band edges, this is its stable charge for Fermi levels from 1.75 to 2.19 eV above the valence-band top, in a gap of 2.23 eV.", "The aim was to relax it in r²SCAN in supercells of 64 and 216 sites, and in HSE06 and PBEsol in 64, and to take its force constants from moving the nearby atoms by ±0.02 Å, for its scattering of phonons. The runs have a cutoff of 420 eV and one k-point, away from Γ, but for r²SCAN's relaxation in the small supercell, which has 4 symmetric ones."], "sites_in_the_supercells": {"small": 64, "large": 216}}, "no_result": "Its force constants in r²SCAN, in the small supercell, leave one distortion unstable, but relaxing along that gained under 1 meV. So either its well is too flat for these force constants to resolve, or the single k-point has softened it, and no harmonic scattering rates can be given.", "structure": {"host": {"cell_in_Å": {"r²SCAN": {"a": 4.354}, "HSE06": {"a": 4.344}, "PBEsol": {"a": 4.358}}, "sites_in_r²SCAN": [["Si", "4a", 0.0, 0.0, 0.0], ["C", "4c", 0.25, 0.25, 0.25]], "starting_structure": "a measured one from the Crystallography Open Database"}}, "run_times": ["r²SCAN relaxation in VASP, 2 runs (64 atoms): 819 to 977 s each on 32 vCPUs (AMD EPYC, Intel Xeon).", "r²SCAN relaxation in VASP, 2 runs (64 atoms): 90 to 96 s each on 16 vCPUs (AMD EPYC).", "r²SCAN force constants in VASP, 4 runs (64 atoms): 525 to 2,876 s each on 16 vCPUs (AMD EPYC, Intel Xeon).", "the change in the force constants, and the supercell's stability, 2 runs: 1 s each on 4 vCPUs (AMD EPYC, Intel Xeon)."]}